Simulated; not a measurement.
{"title": "HCl breaking the C–Si dimer bond of (*Si)₂(*SiH)CH, on Si(100)-(2×1), with one H on each dimer atom", "sort": "cleavage of a dimer bond", "process": "chemical etching, by neutral molecules or atoms in a vacuum, with no ions, light or solvent", "equation": "(*Si)₂(*SiH)CH + HCl(g) → (*Si)₂CH₂ + *SiHCl", "notation": "A star marks an atom that is bound to the rest of the solid, a dot a dangling bond, and (g) one molecule or atom in the gas.", "surface": "Si(100)-(2×1), with one H on each dimer atom. C took the place of the reacting Si atom.", "molecules": ["HCl, hydrogen chloride"], "series": [{"series": "A molecule breaks one of a surface atom's bonds (the etchant: HCl; the proton's relay: none; the surface: Si(100)-(2×1), with one H on each dimer atom; the site: 1; the atom's end groups: H; the atom's bonds to the solid: 3; the reacting element: C; the kind of bond: one to the solid)", "what_changes": "the bond", "here": "to *SiH (a dimer bond), with H going to the reacting atom"}], "method": {"slab": "The slab was cut from the bulk crystal, with 7 atomic layers and an H-capped back. The lowest 2 layers and their H are held. For this record DFT relaxed all but the 32 held atoms of the slab's 80 (Si₅₅CH₂₄), in a periodic cell of 10.87 by 10.87 Å at 90° (1.18 nm²) that is 25 Å high. The cell's sides and the held atoms' places were set beforehand, with our DFT code, another plane-wave PAW code.", "dft": "Plane-wave PAW DFT in VASP 6.6.1, with a cutoff of 500 eV, a 2×2 mesh of k-points shifted from Γ by 0.5 and 0.5 of a step, Gaussian smearing of 0.01 eV and a dipole correction. Each gas is one molecule in a box, at the same cutoff. The PAW datasets are VASP's C_GW_new, Cl_h, H_GW and Si, whose projectors are applied in real space on slabs. Structures were converged on r²SCAN+rVV10's own forces, to 0.03 eV/Å unless a doubt says otherwise, by our optimiser, in which a learned potential only chooses the next point. Each energy is then a single point from a fresh start, with its total moment held at a whole number. Where a closed shell on a slab had orbitals that polarise easily, or a narrow gap, a start with opposed moments was tried too, and a triplet if that won, if the gap was narrow or, in r²SCAN+rVV10, if one atom had filled and empty levels close together. A molecule with a small gap was tried at other total moments. Other methods began from r²SCAN+rVV10's moments, and on a slab kept an open shell's total. The lowest state is given, and that search can miss a lower one. The values in HSE06-D3(BJ), rev-vdW-DF2 and RPBE are such single points on r²SCAN+rVV10's structures, and not those methods' own minima or saddles. RPBE has no dispersion term, so can put a state that dispersion binds, as it does a large adsorbed molecule, far too high. Short launches in RPBE start each run, seed its spins, and print the charges of r²SCAN+rVV10's orbitals, which they then hold still. Their energies and forces, of which VASP can warn, aren't used. HSE06's exact exchange is on VASP's coarser grid (PRECFOCK = Fast), which by an estimate puts about 1% of such cases off by 0.02 to 0.05 eV, or over 10% of a small value.", "search": "Paths were searched with the potential PET-MAD (PET-MAD-S 1.6, learned from r²SCAN without spin), with D3(BJ) added. From 1 choice of reacting atoms it relaxed 95 poses with the bonds half made, tried to climb from 1 of them to saddles, and drove the bonds from 10 other starts, and found 11 paths, repeats included. 3 of the lowest paths were then tried in DFT. The record gives one that runs downhill from the gas if there is one, and otherwise the lowest, preferring those without side reactions. Each saddle has a negative curvature in DFT, and was followed down on both sides. A lower path, or another reaction altogether, may exist. Any barrier between the gas and the path's start wasn't searched for in DFT. Beside those counts, a second search from 21 new starts, with another learned potential, offered DFT one further path. The lowest product was also sought by a second search, from new starts.", "clusters": "A value “on a cluster” is the slab's in HSE06-D3(BJ), plus the named method's less HSE06-D3(BJ)'s on CH15ClSi8, which is cut from each structure around the reacting atoms, with H on its 12 cut bonds. A gas is its own cluster. Those runs are PySCF's, all-electron and scalar-relativistic (X2C), with density fitting and no counterpoise correction. The functionals are in x2c-TZVPPall with added diffuse functions, and the VV10 and rVV10 terms are evaluated on densities that were converged without them. CCSD(T) is on restricted Hartree–Fock orbitals in x2c-TZVPPall, with a frozen core, and without the empty natural orbitals that MP2 and HSE06 hardly fill. MP2 adds those orbitals and the step to x2c-QZVPPall with diffuse functions, without extrapolating. Whatever the cluster leaves out, such as most of a molecule's binding by dispersion, stays the hybrid's. As a test of the cut, the change from r²SCAN+rVV10 to HSE06-D3(BJ) in the barrier differs by 0.01 eV between cluster and slab, or 1% of that value. In six steps of deposition, ωB97M-V's values on a cluster lay a mean 0.07 eV (6%) from its values on the whole slab in our DFT code, mostly binding more, and 0.19 eV (25%) for one adsorption.", "zero_point_terms": "They are harmonic, from the vibrations of 10 atoms at and around the reacting bonds, with all the others held. DFT's are from central differences of 0.03 Å, which soften the turning of an X–H, so that a free H₂'s or HF's reads up to about 200i cm⁻¹. "}, "known_errors": ["Where 17 saddles from the same search were set against experiments, mostly for small molecules on silicon and metals, r²SCAN+rVV10's energy from the gas was off by 0.38 eV on average (70% of their mean size), and too low in 16. Against seven measured activation energies of eliminations from silanes, halodisilanes and germanes in the gas, r²SCAN+rVV10 with zero-point terms was off by 0.18 eV on average (8%), and missed our mark on the changes between like reactions (0.28 eV off, or about 100% of their mean size). On those molecules ωB97M-V (7%) and CCSD(T) (5%) met our marks. The highest step of one atom's removal didn't predict the measured activation energies of eight whole etches of Si and SiO₂, and missed our mark. Three of those, all by halogens or their atoms, had a stage for which no path to a stable product was found, and the other five were off by 0.8 eV on average (about 80%). These checks, and any counts of repeated searches, are from calculations in our DFT code, another code. The quickest 26 of 28 steps that were searched afresh in both codes had the same sort of outcome, though in one a search found only a part of the path. Their r²SCAN+rVV10 barriers and other energies differed by a mean 0.018 eV (under 2%), and by at most 0.05 eV but for two reaction energies (0.13 and 0.28 eV), whose searches probably found different products. The other 2 weren't compared.", "In a random 44 steps with a whole barrier, a harder search from another seed moved that by a mean 0.04 eV (3%), and lowered no highest saddle by over 0.05 eV, but in two it found only a barrier 0.3 or 0.5 eV (5 or 48%) higher. Of eight with a partial or stray path, it lowered one by 1.05 eV (75% of those barriers' mean). Of 11 with no barrier, it gave a saddle in one. ", "Energies are electronic ones, extrapolated to no smearing, with no zero-point, thermal or entropy terms and no spin–orbit coupling. They hold for this slab and coverage, and the slab's size wasn't varied for this case."], "doubts": ["This is the flat monohydride, whereas a wafer that was last cleaned in HF is rougher and richer in H."], "reacting_bonds": {"mechanism_searched": "The reacting C atom gains H, and the Si atom from which it parts gains Cl.", "site_and_mechanism": "directly", "bonds_to_form": ["C49–H82", "Si52–Cl81"], "bonds_to_break": ["H82–Cl81", "C49–Si52"]}, "outcome": "One saddle was found on the path.", "values": [{"quantity": "barrier", "definition": "The energy of the saddle less that of the adsorbed complex. The path itself starts 0.08 eV above the latter, and no barrier between those two was calculated.", "eV": {"r²SCAN+rVV10": 1.7, "CCSD(T) on a cluster": 2.01, "HSE06-D3(BJ)": 1.79, "rev-vdW-DF2": 1.59, "RPBE": 1.76, "ωB97M-V on a cluster": 1.92}, "agreement": "The slab's 3 methods with dispersion span 0.20 eV, or 12% of r²SCAN+rVV10's value.", "zero_point_term_to_add_eV": {"r²SCAN+rVV10": -0.07}}, {"quantity": "saddle's energy from the gas", "definition": "The energy of the saddle less that of the reactants apart. It's negative where the saddle lies below the gas's level.", "eV": {"r²SCAN+rVV10": 1.46, "CCSD(T) on a cluster": 1.75, "HSE06-D3(BJ)": 1.51, "rev-vdW-DF2": 1.34, "RPBE": 1.86, "ωB97M-V on a cluster": 1.65}, "agreement": "The slab's 3 methods with dispersion agree on the sign, and span 0.17 eV, or 12% of r²SCAN+rVV10's value. RPBE, without dispersion, has the same sign as r²SCAN+rVV10.", "zero_point_term_to_add_eV": {"r²SCAN+rVV10": -0.04}}, {"quantity": "reverse barrier", "definition": "The energy of the saddle less that of the path's end.", "eV": {"r²SCAN+rVV10": 3.31, "CCSD(T) on a cluster": 3.56, "HSE06-D3(BJ)": 3.39, "rev-vdW-DF2": 3.07, "RPBE": 3.19, "ωB97M-V on a cluster": 3.5}, "agreement": "The slab's 3 methods with dispersion span 0.32 eV, or 10% of r²SCAN+rVV10's value.", "zero_point_term_to_add_eV": {"r²SCAN+rVV10": -0.18}}, {"quantity": "largest rise", "definition": "Each method's own largest rise from one state to a later one, between the reactants and the products, among the states that it calculated. In r²SCAN+rVV10 it's from the adsorbed complex to the saddle.", "eV": {"r²SCAN+rVV10": 1.7, "CCSD(T) on a cluster": 2.01, "HSE06-D3(BJ)": 1.79, "rev-vdW-DF2": 1.59, "RPBE": 1.86, "ωB97M-V on a cluster": 1.92}, "agreement": "The slab's 3 methods with dispersion span 0.20 eV, or 12% of r²SCAN+rVV10's value.", "zero_point_term_to_add_eV": {"r²SCAN+rVV10": -0.07}}, {"quantity": "adsorption energy", "definition": "The energy of the adsorbed complex less that of the reactants apart. It's negative where the gas binds, before it reacts. Only places near the reacting sites were searched.", "eV": {"r²SCAN+rVV10": -0.24, "CCSD(T) on a cluster": -0.27, "HSE06-D3(BJ)": -0.28, "rev-vdW-DF2": -0.25, "RPBE": 0.11, "ωB97M-V on a cluster": -0.27}, "agreement": "The slab's 3 methods with dispersion agree on the sign, and span 0.04 eV, or 17% of r²SCAN+rVV10's value. RPBE, without dispersion, has the opposite sign to r²SCAN+rVV10.", "zero_point_term_to_add_eV": {"r²SCAN+rVV10": 0.03}}, {"quantity": "reaction energy", "definition": "The energy of the path's end less that of the reactants apart. It's negative where the step releases energy. The product is the minimum in which this path ends, and may not be the lowest.", "eV": {"r²SCAN+rVV10": -1.85, "CCSD(T) on a cluster": -1.81, "HSE06-D3(BJ)": -1.88, "rev-vdW-DF2": -1.73, "RPBE": -1.32, "ωB97M-V on a cluster": -1.84}, "agreement": "The slab's 3 methods with dispersion agree on the sign, and span 0.15 eV, or 8% of r²SCAN+rVV10's value. RPBE, without dispersion, has the same sign as r²SCAN+rVV10.", "zero_point_term_to_add_eV": {"r²SCAN+rVV10": 0.14}}], "rate_constants": {"about": "log₁₀ of rates in s⁻¹ over one saddle at one site, by harmonic transition-state theory. Each takes its method's energies, and r²SCAN+rVV10's quantum vibrations of the atoms that the zero-point terms cover, with those under 50 cm⁻¹ raised to that. The spread is that of the methods with dispersion. It isn't the whole error, since tunnelling, other paths, anharmonic motion and the other atoms' entropy are left out. None is given where a barrier is too low for the theory, or from a molecule that the method binds by under 3kT. They haven't been checked against measurements, and aren't rates of growth or etching.", "tables": [{"of": "From the gas over the saddle. It's for a free site and an ideal gas at 1 Torr, and holds while adsorbed molecules mostly desorb again. None is given where they would mostly fill the site.", "rates": [{"celsius": 25, "log10_per_second": {"r²SCAN+rVV10": -21.1, "CCSD(T) on a cluster": -26.0, "HSE06-D3(BJ)": -22.0, "rev-vdW-DF2": -19.1, "RPBE": -28.0, "ωB97M-V on a cluster": -24.4}, "spread_in_decades": 6.9}, {"celsius": 250, "log10_per_second": {"r²SCAN+rVV10": -10.7, "CCSD(T) on a cluster": -13.5, "HSE06-D3(BJ)": -11.2, "rev-vdW-DF2": -9.6, "RPBE": -14.6, "ωB97M-V on a cluster": -12.6}, "spread_in_decades": 3.9}, {"celsius": 600, "log10_per_second": {"r²SCAN+rVV10": -5.0, "CCSD(T) on a cluster": -6.7, "HSE06-D3(BJ)": -5.3, "rev-vdW-DF2": -4.3, "RPBE": -7.4, "ωB97M-V on a cluster": -6.1}, "spread_in_decades": 2.4}]}, {"of": "From the adsorbed complex over the saddle. The molecule can desorb instead, so this doesn't rank gases by how readily they react.", "rates": [{"celsius": 25, "log10_per_second": {"r²SCAN+rVV10": -15.5, "CCSD(T) on a cluster": -20.8, "HSE06-D3(BJ)": -17.1, "rev-vdW-DF2": -13.7, "RPBE": null, "ωB97M-V on a cluster": -19.3}, "spread_in_decades": 7.1}, {"celsius": 250, "log10_per_second": {"r²SCAN+rVV10": -3.6, "CCSD(T) on a cluster": -6.7, "HSE06-D3(BJ)": -4.6, "rev-vdW-DF2": -2.6, "RPBE": null, "ωB97M-V on a cluster": -5.8}, "spread_in_decades": 4.1}, {"celsius": 600, "log10_per_second": {"r²SCAN+rVV10": null, "CCSD(T) on a cluster": 0.8, "HSE06-D3(BJ)": 2.1, "rev-vdW-DF2": null, "RPBE": null, "ωB97M-V on a cluster": 1.4}}]}, {"of": "Backwards from the path's end over the saddle.", "rates": [{"celsius": 25, "log10_per_second": {"r²SCAN+rVV10": -40.5, "CCSD(T) on a cluster": -44.7, "HSE06-D3(BJ)": -41.8, "rev-vdW-DF2": -36.5, "RPBE": -38.4, "ωB97M-V on a cluster": -43.6}, "spread_in_decades": 8.2}, {"celsius": 250, "log10_per_second": {"r²SCAN+rVV10": -17.5, "CCSD(T) on a cluster": -19.9, "HSE06-D3(BJ)": -18.3, "rev-vdW-DF2": -15.2, "RPBE": -16.4, "ωB97M-V on a cluster": -19.3}, "spread_in_decades": 4.7}, {"celsius": 600, "log10_per_second": {"r²SCAN+rVV10": -5.2, "CCSD(T) on a cluster": -6.7, "HSE06-D3(BJ)": -5.7, "rev-vdW-DF2": -3.9, "RPBE": -4.5, "ωB97M-V on a cluster": -6.3}, "spread_in_decades": 2.8}]}]}, "notes": ["A separate search over sites and conformers found no product of this equation alone that lies more than 0.05 eV below this path's."], "states": {"about": "All of these are r²SCAN+rVV10's, unless a key names another method. An atom's number is its place in the cell, and a bonded neighbour is any atom within about 1.3 times the sum of the covalent radii, which at a saddle can be a mere contact. Energies count from the surface before the step, with any arriving gas far away. An imaginary wavenumber is from DFT's curvature along a direction that the optimiser's model gave, so its size is roughly a lower limit. Stiff vibrations are the harmonic ones above 1300 cm⁻¹, of the atoms around the reacting bonds alone. A slab's gap and edges are those of the whole thin slab at its k-points, surface states and underside included, so they aren't the material's own. Those points omit Γ, so they can overstate even the slab's gap, and serve only to compare states. Where a molecule has no bound empty level, its LUMO is a state of its box. The dipole is the whole cell's, and is positive where its positive end is on top. Bader's charges are left out where their basins were doubtful, and on a slab with covalent bonds between like atoms, where their signs can mislead. Hirshfeld's are on another scale, and are usually several times smaller. ", "in_order": [{"state": "the surface before the step", "is": "a minimum", "lengths_Å": {"C49–Si52": 1.98}, "stiff_vibrations_per_cm": [2157, 3012], "bonded_neighbours_Å": {"C49": "H73 1.10, Si48 1.96, Si41 1.96, Si52 1.98", "Si52": "H76 1.49, C49 1.98, Si44 2.38, Si43 2.38"}, "hirshfeld_charges_e": {"C49": -0.25, "Si52": 0.16}, "gap_eV": {"r²SCAN+rVV10": 1.65, "HSE06-D3(BJ)": 2.08}, "band_edges_from_the_vacuum_eV": {"r²SCAN+rVV10": {"highest_filled": -5.2, "lowest_empty": -3.55}, "HSE06-D3(BJ)": {"highest_filled": -5.43, "lowest_empty": -3.35}}, "dipole_e_Å": 0.09}, {"state": "the arriving gas", "is": "a molecule of HCl", "lengths_Å": {"H82–Cl81": 1.28}, "stiff_vibrations_per_cm": [2979], "bonded_neighbours_Å": {"Cl81": "H82 1.28", "H82": "Cl81 1.28"}, "hirshfeld_charges_e": {"Cl81": -0.11, "H82": 0.11}, "homo_lumo_gap_eV": {"r²SCAN+rVV10": 7.79, "HSE06-D3(BJ)": 8.3}}, {"state": "the adsorbed complex", "is": "a minimum off the path, the lowest that was found with the gas whole, which may lie at another site", "energy_eV": -0.24, "lengths_Å": {"H82–Cl81": 1.29, "H82–H78": 1.71, "H82–Si54": 2.79}, "stiff_vibrations_per_cm": [2160, 2718, 3023], "bonded_neighbours_Å": {"Si54": "H78 1.51, Si45 2.36, Si46 2.36, Si55 2.40", "H78": "Si54 1.51", "Cl81": "H82 1.29", "H82": "Cl81 1.29"}, "hirshfeld_charges_e": {"Si54": 0.07, "H78": -0.07, "Cl81": -0.06, "H82": 0.08}, "gap_eV": {"r²SCAN+rVV10": 1.64, "HSE06-D3(BJ)": 2.08}, "dipole_e_Å": 0.02}, {"state": "the path's start", "is": "a minimum", "energy_eV": -0.16, "lengths_Å": {"C49–H82": 3.24, "Si52–Cl81": 4.03, "H82–Cl81": 1.29, "C49–Si52": 1.98}}, {"state": "the saddle", "is": "a saddle", "energy_eV": 1.46, "lengths_Å": {"C49–H82": 1.27, "Si52–Cl81": 3.08, "H82–Cl81": 1.82, "C49–Si52": 2.52}, "angles_deg": {"Cl81–H82–C49": 154, "Si52–C49–H82": 52, "H82–Cl81–Si52": 39, "C49–Si52–Cl81": 64}, "imaginary_wavenumber_per_cm": 578, "stiff_vibrations_per_cm": [1492, 2235, 2940], "bonded_neighbours_Å": {"C49": "H73 1.11, H82 1.27, Si41 1.97, Si48 1.98", "Si52": "H76 1.48, Si43 2.34, Si44 2.36", "Cl81": "none", "H82": "C49 1.27"}, "hirshfeld_charges_e": {"C49": -0.21, "Si52": 0.22, "Cl81": -0.25, "H82": 0.02}, "gap_eV": {"r²SCAN+rVV10": 1.66, "HSE06-D3(BJ)": 2.16}, "dipole_e_Å": -0.36}, {"state": "the path's end", "is": "a minimum", "energy_eV": -1.85, "lengths_Å": {"C49–H82": 1.1, "Si52–Cl81": 2.08, "H82–Cl81": 2.52, "C49–Si52": 4.05}, "stiff_vibrations_per_cm": [1374, 2164, 2995, 3051], "bonded_neighbours_Å": {"C49": "H82 1.10, H73 1.10, Si48 1.94, Si41 1.94", "Si52": "H76 1.49, Cl81 2.08, Si43 2.35, Si44 2.35", "Cl81": "Si52 2.08", "H82": "C49 1.10"}, "hirshfeld_charges_e": {"C49": -0.23, "Si52": 0.16, "Cl81": -0.09, "H82": 0.01}, "gap_eV": {"r²SCAN+rVV10": 1.72, "HSE06-D3(BJ)": 2.16}, "dipole_e_Å": -0.02}]}, "structures": {"about": "Positions in Å of the reacting groups and the atoms that hold them, with the vacuum along +z. The minima and saddles are r²SCAN+rVV10's. The slab is periodic in its plane, so two bonded atoms may be printed a cell apart.", "the path's start": "Si41 4.05 6.49 13.70; Si43 3.97 1.48 13.69; Si44 6.67 4.18 13.70; Si48 1.67 4.10 13.70; C49 3.25 4.90 14.53; Si52 4.64 3.51 14.73; H73 2.98 5.17 15.56; H76 4.81 3.31 16.21; Cl81 4.33 5.59 18.17; H82 4.62 4.56 17.45", "the saddle": "Si41 4.05 6.57 13.73; Si43 3.95 1.41 13.61; Si44 6.70 4.20 13.77; Si48 1.67 4.07 13.69; C49 3.12 5.06 14.60; Si52 4.83 3.21 14.82; H73 2.54 5.44 15.47; H76 4.78 2.88 16.26; Cl81 5.02 5.47 16.91; H82 3.99 4.90 15.52", "the path's end": "Si41 3.96 6.59 13.71; Si43 4.03 1.39 13.70; Si44 6.76 4.12 13.70; Si48 1.57 4.19 13.71; C49 2.74 5.41 14.64; Si52 5.60 2.55 15.00; H73 2.11 6.04 15.28; H76 6.60 1.55 15.47; Cl81 4.82 3.35 16.76; H82 3.35 4.81 15.34"}, "run_times": ["search for the step's paths with the learned potential PET-MAD and D3(BJ) (82 atoms): 416 s on 16 vCPUs (Intel Xeon).", "starts for a second search with the learned potential PET-MAD and D3(BJ) (82 atoms): 290 s on 8 vCPUs (AMD EPYC).", "searches for saddles and their ends with a learned potential, and not DFT (82 atoms): 32 s on one shared H100.", "single points on a second search's paths with the learned potential PET-MAD and D3(BJ) (82 atoms): 33 s on 4 vCPUs (AMD EPYC).", "search for the lowest product with the learned potential PET-MAD and D3(BJ) (82 atoms): 200 s on 16 vCPUs (AMD EPYC).", "first guesses at the step's saddles with the learned potential PET-MAD and D3(BJ) (82 atoms): 241 s on 16 vCPUs (AMD EPYC).", "relaxations with a learned potential, and not DFT (82 atoms): 23 s on one shared H100.", "checks of the proposed structures with the learned potential PET-MAD and D3(BJ) (82 atoms): 16 s on 8 vCPUs (AMD EPYC).", "single points of a molecule or a capped cluster in HSE06-D3(BJ), ωB97M-V, r²SCAN+rVV10, in a triple-zeta basis, in PySCF, 2 runs (2 to 23 atoms): 6 to 266 s each on 8 vCPUs (AMD EPYC, Intel Xeon).", "CCSD(T) of a molecule or a capped cluster in a triple-zeta basis, with MP2 in a quadruple-zeta one, in PySCF, 4 runs (23 to 25 atoms): 858 to 2,084 s each on 16 vCPUs (AMD EPYC).", "CCSD(T) of a molecule or a capped cluster in a triple-zeta basis, with MP2 in a quadruple-zeta one, in PySCF (2 atoms): 8 s on 8 vCPUs (AMD EPYC).", "single points of a molecule or a capped cluster in HSE06-D3(BJ), ωB97M-V, r²SCAN+rVV10, in a triple-zeta basis, in PySCF, 3 runs (25 atoms): 231 to 653 s each on 16 vCPUs (AMD EPYC)."]}